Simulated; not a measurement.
{"formula": "BaZn2Ga", "space_group": "R-3m", "property": "Bader charges", "method": {"name": "r²SCAN, with Bader's analysis of the density", "program": "our DFT code", "known_error": "In our tests on over 100 crystals, our DFT code's and VASP's mean charges of an element differed by 0.01 e in the median, and by about 0.3 e at most, in perchlorates, where our DFT code's match a calculation with all the electrons."}, "notes": ["A Bader charge is not an oxidation state: in a salt it's usually smaller, and in an alloy it also counts how the atoms share the space.", "Our own script averages the atoms' charges, and gives any maximum of the density on a bond between two like atoms of a non-metal or metalloid to those atoms.", "Electrons between the atoms, as in an electride, count as an atom's unless the density has a maximum there."], "values": {"mean_charges_e": {"Ba": 1.15, "Zn": -0.33, "Ga": -0.49}, "mean_basin_volumes_Å3": {"Ba": 30.9, "Zn": 21.6, "Ga": 24.3}}, "structure": {"cell": {"a": 4.376, "c": 17.793}, "sites": [["Ba", "3a", 0, 0, 0], ["Zn", "6c", 0, 0, 0.1989], ["Ga", "3b", 0, 0, 0.5]], "relaxed_in": "r²SCAN", "starting_structure": "a calculated one from the Alexandria database"}, "ground_state": {"method": "r²SCAN", "program": "our DFT code", "energy_above_hull_meV_per_atom": 101, "magnetic_order": "none"}, "run_times": {"this_property": ["Our DFT code, r²SCAN single point with Bader charges (4 atoms, 2,560 k-points): 23 s on 4 vCPUs (Intel Xeon)."]}}